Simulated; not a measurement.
{"formula": "MgCd3Te4", "space_group": "P-43m", "property": "point defect", "of": {"defect": "Li on Cd's site"}, "method": {"name": "r²SCAN+rVV10 supercell at one k-point, searched from several starting structures in PBEsol, corrected for its size, and set against HSE06's band edges", "program": "VASP 6.6.1, with our DFT code for the band edges and the permittivity, and pydefect 0.10.1 for the correction", "known_error": "Twenty-four acceptors' levels were 0.26 eV from measured ones on average, and mostly too deep, and localised holes were up to 0.8 eV too deep; formation energies were 0.5 eV off for Schottky and Frenkel pairs, nearly all in halides, and a like calculation of neutral oxygen vacancies was 0.8 eV off."}, "notes": ["Charges from +1 to −1 were calculated, in a supercell of 48 atoms whose images lie 11.3 Å apart. There, at one mean-value k-point, away from Γ, VASP relaxed eight defect structures with PBEsol, and then, with r²SCAN+rVV10, the best at each charge that the defect held. A relaxation stops, often at its first step in the second functional, once it is predicted to gain under 4 meV more in the first or 8 meV in the second, and that gain is counted. One that runs out of steps may have up to 50 meV left. The size correction (after Kumagai and Oba) uses a static permittivity of 9.5.", "Only the nearest neighbours are listed, so longer bonds may be left out.", "The remaining notes are on the crystal's structure and ground state.", "The gap in r²SCAN+rVV10 is typically 20 to 30% too narrow, by our tests.", "With spin–orbit coupling a gap in r²SCAN+rVV10 is usually too narrow, so it needn't be nearer the real one than the gap without."], "caution": "Some of these results are doubtful; see the notes after them.", "values": {"host_band_gap_eV": 2.0, "stable_charges": [0, -1], "further_charges_may_be_stable": true, "transition_levels": [{"charges": "0/-1", "above_valence_band_eV": 0.15, "below_conduction_band_eV": 1.85, "kind": "hole localised at the defect"}], "formation_energy_with_fermi_level_at_valence_band_top_eV": {"+1": 1.38, "0": 1.09, "-1": 1.24}, "formation_energy_with_fermi_level_in_mid_gap_eV": 0.24, "growth_for_these_energies": {"favours_the_defect": "most", "chemical_potentials_from_elements_at_0_K_eV": {"Li": -1.72, "Cd": -0.94}, "in_equilibrium_with": ["solid CdTe from the Materials Project", "solid Li₂Te from the Materials Project", "solid MgTe₂ from the Materials Project"]}, "unpaired_electrons": {"0": 1, "-1": 0}}, "structure": {"cell": {"a": 6.496}, "sites": [["Mg", "1a", 0, 0, 0], ["Cd", "3c", 0, 0.5, 0.5], ["Te", "4e", 0.2472, 0.2472, 0.2472]], "relaxed_in": "r²SCAN+rVV10", "starting_structure": "an ordered model of a disordered alloy, made by putting other elements into a structure from the Materials Project or the Crystallography Open Database and relaxing it with the learned potential PET-OMat"}, "ground_state": {"method": "r²SCAN+rVV10", "program": "our DFT code", "energy_above_hull_meV_per_atom": 2, "magnetic_order": "none"}, "repeats": [{"of": "the study of a defect", "report": ["With r²SCAN+rVV10, our DFT code recomputed the charge states that are stable or nearly so, on VASP's structures, with its own PAW files and elemental energies. The conditions of growth, the permittivity and HSE06's shift of the band edges weren't recomputed. Our DFT code's orbitals weren't examined, so VASP's runs decide which states count, and which of them move with a band edge. VASP's values are in brackets. Counting from the valence-band top, it has (0/−1) at 0.16 eV (0.15 eV). The defect's formation energy in mid-gap is 0.26 eV (0.24 eV).", "VASP finds no donor level, and the states that our DFT code repeated give none.", "The repeat doesn't remove any doubt that the notes give."], "run_times": {"this_calculation": ["Our DFT code, r²SCAN+rVV10 single point, 4 runs (48 atoms, 1 k-point): from 15 s to 38 s (charged cell) on 4 vCPUs (AMD EPYC), summing to 2.0 min.", "pydefect, finite-size charge corrections, 3 runs: 2 to 3 s each on 4 vCPUs (AMD EPYC), summing to 8 s.", "Our DFT code, r²SCAN+rVV10 single point with band energies, 3 runs (8 atoms, 5×5×5 k-mesh): from 7 s (bands at 4 k-points) to 10 s (bands at 26 k-points) on 4 vCPUs (AMD EPYC), summing to 26 s.", "Together these used 10 vCPU-minutes."]}}], "notes_on_the_results": {"notes": ["Aligned by the mean electrostatic potential, HSE06's valence-band top lies 0.23 eV below r²SCAN+rVV10's, and its conduction-band bottom 0.15 eV above r²SCAN+rVV10's, whose gap is 1.61 eV with the supercell's settings. These values leave out spin–orbit coupling, which narrows the ground state's gap by 0.26 eV. Unless it is said below, a deep level stays put while those edges move, so its depth changes by that edge's shift.", "At the level (0/−1) the hole is localised on a single Te (one with 2 Cd, 1 Li and 1 Mg neighbours). Its energy is taken from the orbital that it empties, in the distorted cell with that orbital filled, since r²SCAN would spread it out, and moves with the valence-band top from r²SCAN to HSE06. It isn't known whether the defect can turn positive, since no starting structure put a second hole into the first one's distortion.", "At a charge of −1, it has 4 Te at 2.74 Å, where Cd had 4 Te at 2.82 Å. At a charge of 0 the defect has the localised hole. 57% of its orbital is on one Te, with 13% in all on two more Te, up to 4.3 Å away. The first Te's bond to Li, of 2.74 Å, lengthens by 0.52 Å, its bond to Mg, of 2.75 Å, lengthens by 0.07 Å, and its 2 bonds to Cd, of 2.79 Å, lengthen by 0.06 Å. The Te moves 0.41 Å relative to those neighbours.", "At a charge of +1 it or the atoms near it can rearrange, but the best such structure that was found misses being stable by 0.30 eV where it comes nearest: it has 4 Te at 2.62 to 2.79 Å, where Cd had 4 Te at 2.82 Å, and lies 0.5 Å off the site, and 2 Te atoms have moved 0.9 Å off their sites.", "These energies put the crystal 2 meV per atom above its competing phases of other formulas, which is within the functional's error, so it is taken as level with them, which narrows the chemical potentials' range or fixes them.", "These further numbers aren't settled. The distortion that traps the hole costs 0.45 eV, so that its light would peak at 1.40 eV.", "With the Fermi level less than 0.76 eV below the conduction-band bottom its energy is below zero, so it would form until it had pushed the Fermi level back."]}, "run_times": {"this_property": ["Our DFT code, r²SCAN single point, 2 runs (8 atoms): 6 s (32 k-points) and 10 s (128 k-points) on 4 vCPUs (AMD EPYC).", "Our DFT code, r²SCAN single point with band energies, 3 runs (8 atoms): from 8 s (32 k-points, bands at 8 k-points) to 9 s (32 k-points, bands at 19 k-points) on 4 vCPUs (AMD EPYC), summing to 25 s.", "Our DFT code, HSE06 single point with band energies (8 atoms, 32 k-points, bands at 1 k-point): 18 s on 16 vCPUs (AMD EPYC).", "Our DFT code, r²SCAN DFPT Γ-point phonons, permittivity and Born charges with their ground state (8 atoms, 54 k-points, 54-point k-mesh for the density and further k-points of its own for the field's response): 40 s on 16 vCPUs (AMD EPYC).", "pydefect, finite-size charge corrections, 11 runs: 2 to 3 s each on 4 vCPUs, summing to 24 s.", "Its runs, timed or not, include those on the perfect crystal, and any on an element, but not those behind its hull of competing phases."]}}